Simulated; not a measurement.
{"material": "amorphous La₀.₅Y₀.₅O₁.₀₉N₀.₂₇ on 4H-SiC", "family": "amorphous insulators on GaN and silicon carbide", "design": {"channel": "4H-SiC", "host": "La", "guest": "Y", "share": 0.5, "nitrogen": 0.2}, "what": "one cell of amorphous La₀.₅Y₀.₅O₁.₀₉N₀.₂₇", "formula": "La20Y20N10O45", "method": "Quenched from the melt with the learned potential PET-MAD, which also gave the vibrations, and relaxed with its cell in r²SCAN (our DFT code). The gap with vibrations is from one snapshot, so its difference from the gap at rest is noisy. A gap is at Γ. It passes over one filled level for every 20 anions, and up to as many empty ones that are spread over fewer than ten atoms. The optical permittivity is from r²SCAN in VASP.", "check_against_measurements": {"summary": "Barriers for holes were compared with 18 photoemission values from three groups, mostly of simple oxides on GaN. A change of insulator within one group's values was 0.63 eV off, against 1.03 eV for predicting no change, but among the metal oxides alone it was hardly better than predicting no change. Barriers for electrons failed the same check (1.6 eV off, no better than no change), and oxynitrides, the interface's own dipole and the other properties are unchecked.", "properties": {"barrier for holes": {"bar": "missed, with an error in a change of 0.63 eV, where 0.5 was allowed and predicting no change gives 1.03", "least_change_taken_as_resolved": "0.65 eV"}}, "failed": {"barrier for electrons": "an error in a change of 1.63 eV, against a bar of 0.50 and 1.60 for predicting no change"}}, "known_limit": "Against 12 measured cases on GaN and SiC, ten of this method's conduction edges were within about 0.8 eV, as often high as low. MgO's was about 3 eV too low, and that of an oxide of Al and Ti 1.5 eV too high. So a change in the barrier for electrons between insulators was no better than predicting none.", "caveats": ["By our own rule, a cell is partly crystallised if its cations' strongest Bragg peak is over half a perfect crystal's. Glassy ones have 0.15 to 0.4 of it, and some lie between.", "The hybrid's gaps of these glasses can miss those of real films by about 2 eV either way. Silica's is 9.9 eV against a measured 8.9 (Afanas'ev and Stesmans, 2000), and MgO's barriers on GaN are 2.3 eV for holes and 0.1 for electrons, against a measured 1.2 and 2.8 (Supardan and colleagues, 2019)."], "quench_ps": 13.8, "partly_crystallised": false, "density_g_cm3": 5.486, "optical_permittivity_zz": 4.509, "gap_ev": {"r2scan": 2.446, "hse06": 3.205, "dielectric_dependent_pbe0": 3.722, "dielectric_dependent_pbe0_with_vibrations": 3.605}, "cations": {"La": {"anions_around": 5.9, "median_bond_angstrom": 2.467}, "Y": {"anions_around": 5.6, "median_bond_angstrom": 2.281}}, "largest_force_left_ev_angstrom": 0.018, "structure_from_learned_potential": {"lattice_angstrom": [[11.765, 0.0, 0.0], [0.0, 11.765, 0.0], [0.0, 0.0, 11.765]], "sites_fractional": [["La", 0.9725, 0.3385, 0.5778], ["O", 0.9343, 0.6428, 0.7698], ["La", 0.9047, 0.4525, 0.1768], ["La", 0.6034, 0.2541, 0.838], ["O", 0.3818, 0.0706, 0.1943], ["La", 0.7546, 0.975, 0.9323], ["La", 0.7138, 0.2245, 0.1212], ["O", 0.5396, 0.3389, 0.0046], ["O", 0.5649, 0.2294, 0.2591], ["Y", 0.4224, 0.2231, 0.0946], ["O", 0.8698, 0.5153, 0.5466], ["O", 0.1864, 0.6088, 0.6895], ["O", 0.1028, 0.6462, 0.0928], ["La", 0.4307, 0.7712, 0.378], ["O", 0.7256, 0.7387, 0.5075], ["La", 0.7219, 0.9134, 0.3884], ["O", 0.5703, 0.6001, 0.996], ["La", 0.4873, 0.4546, 0.311], ["O", 0.5753, 0.6359, 0.2949], ["N", 0.3811, 0.8863, 0.9956], ["O", 0.0666, 0.9781, 0.3762], ["Y", 0.2394, 0.7723, 0.0319], ["O", 0.0891, 0.4138, 0.2359], ["Y", 0.4336, 0.0014, 0.6058], ["La", 0.7637, 0.591, 0.898], ["Y", 0.3899, 0.028, 0.8678], ["O", 0.5536, 0.1036, 0.9929], ["Y", 0.5001, 0.7586, 0.8985], ["N", 0.933, 0.8961, 0.949], ["N", 0.7841, 0.9175, 0.725], ["O", 0.1264, 0.9119, 0.1058], ["Y", 0.1871, 0.2701, 0.8066], ["N", 0.6356, 0.8366, 0.0132], ["N", 0.4581, 0.87, 0.7431], ["La", 0.9418, 0.1217, 0.3063], ["O", 0.3434, 0.585, 0.3633], ["N", 0.7997, 0.0894, 0.4501], ["N", 0.2386, 0.4124, 0.9179], ["Y", 0.0206, 0.619, 0.5826], ["Y", 0.4737, 0.0782, 0.354], ["O", 0.0554, 0.2189, 0.4497], ["Y", 0.2919, 0.5477, 0.544], ["La", 0.1011, 0.0025, 0.938], ["O", 0.0368, 0.3896, 0.7651], ["O", 0.2531, 0.8011, 0.2838], ["La", 0.1535, 0.302, 0.0782], ["O", 0.3279, 0.3454, 0.2003], ["O", 0.3026, 0.7439, 0.5365], ["Y", 0.9521, 0.8242, 0.7697], ["O", 0.2414, 0.0005, 0.744], ["O", 0.139, 0.7991, 0.8712], ["O", 0.7663, 0.2877, 0.6054], ["La", 0.9472, 0.7886, 0.1222], ["N", 0.019, 0.6828, 0.3978], ["O", 0.3298, 0.6599, 0.8944], ["O", 0.1351, 0.1657, 0.2204], ["O", 0.2398, 0.2449, 0.6277], ["La", 0.1183, 0.5659, 0.8673], ["O", 0.7927, 0.7828, 0.2607], ["Y", 0.6391, 0.8126, 0.6591], ["O", 0.7515, 0.4099, 0.8221], ["O", 0.4697, 0.1417, 0.7355], ["O", 0.6375, 0.4416, 0.4471], ["O", 0.3746, 0.3895, 0.4679], ["Y", 0.2599, 0.7949, 0.7255], ["Y", 0.5156, 0.9533, 0.1026], ["N", 0.8251, 0.611, 0.0906], ["La", 0.14, 0.0732, 0.5707], ["Y", 0.1375, 0.8238, 0.4448], ["O", 0.5338, 0.17, 0.5053], ["La", 0.1583, 0.5985, 0.2804], ["O", 0.6296, 0.6527, 0.7582], ["La", 0.7894, 0.6195, 0.3873], ["La", 0.4274, 0.4839, 0.9071], ["Y", 0.4225, 0.2777, 0.6057], ["O", 0.8117, 0.3039, 0.282], ["La", 0.2085, 0.3079, 0.3693], ["N", 0.3103, 0.0257, 0.4467], ["O", 0.8842, 0.331, 0.0371], ["O", 0.9822, 0.1604, 0.6845], ["O", 0.0583, 0.1985, 0.9262], ["O", 0.5553, 0.9083, 0.509], ["O", 0.2923, 0.1676, 0.9602], ["Y", 0.6597, 0.697, 0.1378], ["O", 0.7719, 0.1577, 0.8366], ["O", 0.1328, 0.476, 0.491], ["O", 0.8026, 0.0661, 0.1537], ["Y", 0.6936, 0.2532, 0.4307], ["Y", 0.2168, 0.9982, 0.2521], ["La", 0.6853, 0.48, 0.6375], ["O", 0.548, 0.9166, 0.2821], ["Y", 0.9051, 0.2859, 0.8569], ["O", 0.5004, 0.401, 0.7228], ["O", 0.0795, 0.8276, 0.6241], ["Y", 0.8124, 0.0944, 0.6467]]}, "structure_after_r2scan": {"lattice_angstrom": [[11.64, -0.302, -0.15], [-0.302, 12.033, 0.132], [-0.15, 0.132, 11.716]], "sites_fractional": [["La", 0.982, 0.3348, 0.5594], ["O", 0.9532, 0.6422, 0.8064], ["La", 0.9083, 0.4635, 0.1928], ["La", 0.5944, 0.2344, 0.8329], ["O", 0.3713, 0.0816, 0.176], ["La", 0.7599, 0.9752, 0.9417], ["La", 0.7006, 0.2416, 0.118], ["O", 0.5248, 0.3412, 0.9857], ["O", 0.5786, 0.2519, 0.2696], ["Y", 0.3888, 0.2252, 0.0557], ["O", 0.8744, 0.5141, 0.5558], ["O", 0.2079, 0.586, 0.7064], ["O", 0.1103, 0.6444, 0.0819], ["La", 0.4326, 0.7645, 0.3821], ["O", 0.7438, 0.7445, 0.5182], ["La", 0.7109, 0.914, 0.4016], ["O", 0.565, 0.6072, 0.997], ["La", 0.4972, 0.4565, 0.3132], ["O", 0.5745, 0.6434, 0.3008], ["N", 0.3777, 0.8913, 0.9966], ["O", 0.0725, 0.9693, 0.3898], ["Y", 0.2189, 0.7943, 0.0142], ["O", 0.0955, 0.4188, 0.2376], ["Y", 0.4508, 0.9858, 0.606], ["La", 0.7731, 0.5809, 0.9147], ["Y", 0.3376, 0.9975, 0.8428], ["O", 0.5565, 0.1235, 0.0114], ["Y", 0.4877, 0.7678, 0.917], ["N", 0.9297, 0.8826, 0.9657], ["N", 0.7978, 0.9155, 0.7321], ["O", 0.1231, 0.9036, 0.125], ["Y", 0.1744, 0.2683, 0.8024], ["N", 0.6271, 0.8514, 0.0278], ["N", 0.4637, 0.8543, 0.7485], ["La", 0.9319, 0.1179, 0.2997], ["O", 0.3476, 0.5768, 0.3625], ["N", 0.8019, 0.089, 0.4541], ["N", 0.2542, 0.3932, 0.9283], ["Y", 0.0257, 0.5927, 0.6372], ["Y", 0.4668, 0.1137, 0.3383], ["O", 0.0535, 0.2197, 0.4274], ["Y", 0.2947, 0.533, 0.5472], ["La", 0.0694, 0.032, 0.9888], ["O", 0.0339, 0.4046, 0.7501], ["O", 0.2564, 0.8188, 0.3104], ["La", 0.1302, 0.3121, 0.0823], ["O", 0.3282, 0.3265, 0.196], ["O", 0.2945, 0.7227, 0.532], ["Y", 0.9648, 0.8276, 0.7872], ["O", 0.2702, 0.9588, 0.652], ["O", 0.1631, 0.8822, 0.8555], ["O", 0.7797, 0.2855, 0.613], ["La", 0.9473, 0.7778, 0.1478], ["N", 0.0085, 0.6778, 0.3467], ["O", 0.3079, 0.6704, 0.9009], ["O", 0.1074, 0.1374, 0.1759], ["O", 0.2311, 0.2556, 0.6281], ["La", 0.134, 0.5451, 0.8978], ["O", 0.786, 0.8013, 0.2662], ["Y", 0.6515, 0.795, 0.6716], ["O", 0.7394, 0.4047, 0.8368], ["O", 0.4527, 0.121, 0.7362], ["O", 0.6529, 0.4381, 0.4401], ["O", 0.3878, 0.3878, 0.4706], ["Y", 0.2656, 0.7721, 0.7104], ["Y", 0.5086, 0.9689, 0.1065], ["N", 0.8116, 0.6098, 0.1154], ["La", 0.1428, 0.0777, 0.5545], ["Y", 0.1183, 0.802, 0.445], ["O", 0.5479, 0.1547, 0.5095], ["La", 0.1698, 0.5994, 0.2723], ["O", 0.6467, 0.6276, 0.754], ["La", 0.8004, 0.6304, 0.3955], ["La", 0.4442, 0.4855, 0.8879], ["Y", 0.4141, 0.2537, 0.5948], ["O", 0.8247, 0.2947, 0.2795], ["La", 0.224, 0.3033, 0.3667], ["N", 0.3009, 0.1177, 0.4268], ["O", 0.9376, 0.4033, 0.0133], ["O", 0.9984, 0.1641, 0.6805], ["O", 0.0381, 0.2162, 0.9266], ["O", 0.5527, 0.8688, 0.5204], ["O", 0.2623, 0.1404, 0.9237], ["Y", 0.655, 0.7052, 0.1437], ["O", 0.7743, 0.1591, 0.8352], ["O", 0.1308, 0.4773, 0.4942], ["O", 0.8083, 0.0976, 0.1235], ["Y", 0.7033, 0.252, 0.4336], ["Y", 0.2138, 0.0019, 0.2601], ["La", 0.6901, 0.4668, 0.6397], ["O", 0.5315, 0.9451, 0.2966], ["Y", 0.8984, 0.3076, 0.8489], ["O", 0.5001, 0.3768, 0.7161], ["O", 0.0711, 0.7748, 0.6288], ["Y", 0.8235, 0.0939, 0.6545]]}, "run_times": ["r²SCAN and HSE06 on the channel's crystal in our DFT code (8 atoms): 8 s on 16 vCPUs (Intel Xeon).", "melt, quench and vibrations of the glass with PET-MAD, 6 runs (95 atoms): 1,228 to 1,261 s each on 4 vCPUs (AMD EPYC).", "r²SCAN relaxation of the glass in our DFT code, 6 runs (95 atoms): 163 to 711 s each on 16 vCPUs (AMD EPYC, Intel Xeon).", "levels of the glass in our DFT code, once with HSE06 and twice with dielectric-dependent PBE0, 6 runs (95 atoms): 277 to 1,342 s each on 16 vCPUs (AMD EPYC, Intel Xeon).", "melt and quench of the insulator on the channel with PET-MAD, 10 runs (269 atoms): 788 to 1,867 s each on 16 vCPUs (AMD EPYC, Intel Xeon).", "r²SCAN relaxation of the stack in our DFT code, 10 runs (365 atoms): 252 to 620 s each on 16 vCPUs (AMD EPYC, Intel Xeon)."]}